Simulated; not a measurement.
{"formula": "RbBaNpS4", "space_group": "I4mm", "property": "band gap", "method": {"name": "HSE06, without phonons or spin–orbit coupling", "program": "dft", "known_error": "We have no test on such magnets, and in our tests on four magnetic dioxides of actinides HSE06 missed the measured gap by 0.3 eV on average."}, "notes": ["Whether the gap is direct is judged in the zone of the magnetic cell, which is twice as large as the crystal's primitive cell and folds its bands.", "Spin–orbit coupling, which is left out, splits a partly filled f shell, and may change this gap markedly.", "The remaining notes are on the crystal's structure and ground state.", "A partly filled 5f shell has several states in r²SCAN, and a calculation can end in one that is up to 0.1 eV per atom above the lowest, with another gap and another ranking of the magnetic orders.", "The ground state's moments on neptunium are the spins alone, without the orbital moments that spin–orbit coupling brings. The real moments on neptunium, and their order, may be quite different, or they may vanish.", "r²SCAN puts the filled 5f levels of neptunium too high and the empty ones too low, so the real gap may be much wider than r²SCAN's.", "r²SCAN+rVV10 can choose the wrong magnetic order, or give one to a crystal that really has none."], "caution": "The crystal's structure or ground state is in some doubt; see the notes after the results.", "values": {"band_gap_eV": 1.52, "gap_type": "direct", "least_direct_gap_eV": 1.52, "band_gap_with_spin_orbit_eV": null}, "structure": {"cell": {"a": 5.196, "c": 15.75}, "sites": [["Rb", "2a", 0, 0, 0], ["Ba", "2a", 0, 0, 0.2776], ["Np", "2a", 0, 0, 0.6376], ["S", "2a", 0, 0, 0.4787], ["S", "2a", 0, 0, 0.7986], ["S", "4b", 0, 0.5, 0.1471]], "relaxed_in": "r²SCAN+rVV10", "starting_structure": "a calculated one from the Alexandria database"}, "ground_state": {"method": "r²SCAN+rVV10", "program": "dft", "energy_above_hull_meV_per_atom": 84, "band_gap_eV": 0.77, "band_gap_with_spin_orbit_eV": 0.58, "magnetic_order": "antiferromagnetic", "kind_of_order_is_decided_in_this_method": false}, "notes_on_the_results": {"notes": ["HSE06 with spin–orbit coupling isn't set up here for magnets. The change that the coupling makes in r²SCAN+rVV10 would leave a gap of 1.33 eV, but what it does to this partly filled shell there needn't hold in HSE06.", "The remaining notes are on the crystal's structure and ground state.", "The magnetic order is undecided, since the states that were compared may fill their orbitals differently.", "In its magnetic order, a distortion strains the crystal by up to 0.5% and shifts atoms by up to 0.02 Å, which is averaged out in the structure that is given.", "A run with spin–orbit coupling can settle in several states, so it was started both afresh and from the saved density of a run without the coupling. The start from the density gives the values with the coupling, since it ended 83 meV per Np atom below the fresh start, which had a gap of 0.15 eV. These starts can't rule out a still lower state. Each run that read the density was on the DFT code, and its time includes a repeat of the run that saved it."]}, "run_times": {"this_property": ["HSE06 single point with band energies, 2 runs (14 atoms, 20 k-points, bands at 4 k-points, spin-polarised): 5.6 to 6.7 min each on 16 vCPUs (AMD EPYC).", "PBEsol+U single point, 3 runs (14 atoms, 9 k-points, spin-polarised): 17 to 93 s each on 4 vCPUs (Intel Xeon), summing to 2.2 min.", "PBEsol+U search for the lowest filling of the orbitals (14 atoms, 9 k-points, spin-polarised, light settings): 3.7 min on 4 vCPUs (Intel Xeon).", "Together these used 3.7 vCPU-hours."]}}